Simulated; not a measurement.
{"material": "Ru(0001) on Bi₂O₃(010) (bismite structure)", "family": "metal films on oxides and halides", "design": {"metal": "Ru(0001)", "substrate": "Bi2O3(010)"}, "interface": "Ru(0001) on Bi₂O₃(010) (bismite structure)", "metal_structure": "hcp", "model": "A clean film on a clean face, at 0 K. It is strained to a common cell with at least six of its atoms to a layer, and never to a smaller one or a multiple of that, even where the two lattices match, so it usually meets the face at many different sites. The work of adhesion is the work to part them, or twice the metal's surface energy if that is less. The contact angle follows from it by the Young–Dupré equation.", "method": "r²SCAN+rVV10 with PAW at 450 eV, in the DFT code. The learned potential PET-MAD searched for the face's reconstruction and the film's placing, and DFT relaxed the lowest that it found, with the ceramic's lower half held and the film's outer layers rigid. There is no dipole correction. Each material's crystal and surface energy, and an insulator's band edges, were calculated once beforehand, and aren't among this design's timed runs.", "check_against_measurements": {"summary": "The work of adhesion was compared with published wetting, mostly read at second hand (Harding 1970, Ogino 1973, Li 1992, Gladkikh 2015, and others). Nearly all is of liquid drops, whose works were divided by 0.78, the median ratio of the liquids' measured tensions to the calculated surface energies. On 46 pairs, changes were 0.73 J/m² off, against 0.84 for predicting none, but changes of substrate alone were no better than predicting none, and Fe, Co and Ni on silica came out about 1 J/m² too low. So the least change is supported only for a change of metal. A single contact angle, fitted to all pairs, does better, at 0.60. Pairs that reacted in the laboratory were left out, though some are allowed here, such as Ti on MgO. The angle was not scored, and the height and the barrier are unchecked. Three pairs that were found later, on Y₂O₃ and BaTiO₃, were missed by 0.4 to 0.6 J/m², and leave those figures nearly as they are. Only 16 of the listed crystals were compared, so the rest are unchecked, as are films of Sb, Bi and compounds.", "properties": {"work of adhesion": {"bar": "missed, with an error in a change of 0.73 J/m² where at most 0.45 was allowed, and 73% of signs right where 80% were needed", "least_change_taken_as_resolved": "0.8 J/m²"}}, "failed": {"a work of adhesion's change between two substrates": "an error in a change of 0.68 J/m², against a bar of 0.45 and 0.60 for predicting no change"}}, "warnings": ["There is no spin–orbit coupling, which weakens the bonds of metallic bismuth, and lowers the conduction edge of a compound of lead or bismuth."], "caution": "Some of these results are doubtful; see the notes after them.", "work_of_adhesion_J_per_m2": 1.14, "work_to_part_J_per_m2": 1.14, "work_to_part_before_sides_relax_J_per_m2": 2.09, "work_to_part_by_PET_MAD_J_per_m2": 0.65, "given_back_as_sides_relax_J_per_m2": {"film": 0.08, "ceramic": 0.87}, "contact_angle_degrees": 130, "metal_surface_energy_J_per_m2": 3.24, "ceramic_surface_energy_mean_of_both_faces_J_per_m2": 0.48, "first_layer_above_highest_ceramic_atom_angstrom": 1.45, "first_layer_to_nearest_ceramic_atom": {"Ru–O": {"least_angstrom": 2.05, "mean_angstrom": 3.12, "film_atoms": 13, "film_atoms_near_the_least": 4, "near_means_within_angstrom": 0.35}, "Ru–Bi": {"least_angstrom": 2.62, "mean_angstrom": 3.34, "film_atoms": 13, "film_atoms_near_the_least": 4, "near_means_within_angstrom": 0.35}}, "in_the_top_angstrom_of_a_cell_of_the_bare_face": "1 O and 1 Bi", "area_angstrom2": 80.5, "film_principal_strains": [0.046, -0.0594], "angle_as_laid_between_film_shortest_in_plane_bond_and_face_shortest_repeat_degrees": 12.0, "k_mesh": [4, 3, 1], "electron_barrier_with_HSE06_edges_eV": 1.18, "ceramic_HSE06_gap_on_its_mesh_eV": 3.32, "barrier_range_over_the_middle_atoms_eV": 0.3, "barrier_definition": "The bulk's HSE06 conduction edge, lined up on the electrostatic potential at the slab's middle atoms, less the slab's r²SCAN+rVV10 Fermi level. The range is the span of those atoms' line-ups. That span is between single sites of a thin, relaxed slab, and isn't the mean's error. In 173 test designs the innermost atoms alone moved the mean by at most about 0.25 eV.", "bulk_HSE06_and_r2SCAN_edges_seconds_on_16_CPUs": 382, "crystals": ["Bi₂O₃ is indexed in P21/c, with a = 5.855 Å, b = 8.078 Å, c = 7.450 Å, β = 112.7°, as DFT relaxed it. It started from the Crystallography Open Database's entry 1526458, which PET-MAD relaxed first."], "structure_relaxed_by_PET_MAD": {"cell_angstrom": [[-7.45, 0.0, 0.0], [-2.931, -10.803, 0.0], [0.0, 0.0, 34.973]], "elements": ["O", "O", "Bi", "Bi", "O", "O", "Bi", "Bi", "O", "O", "O", "O", "Bi", "Bi", "O", "O", "Bi", "Bi", "O", "O", "O", "O", "Bi", "Bi", "O", "O", "Bi", "Bi", "O", "O", "O", "O", "Bi", "Bi", "O", "O", "Bi", "Bi", "O", "O", "O", "O", "Bi", "Bi", "O", "O", "Bi", "Bi", "O", "O", "O", "O", "Bi", "Bi", "O", "O", "Bi", "Bi", "O", "O", "O", "O", "Bi", "Bi", "O", "O", "Bi", "Bi", "O", "O", "O", "O", "Bi", "Bi", "O", "O", "Bi", "Bi", "O", "O", "Ru", "Ru", "Ru", "Ru", "Ru", "Ru", "Ru", "Ru", "Ru", "Ru", "Ru", "Ru", "Ru", "Ru", "Ru", "Ru", "Ru", "Ru", "Ru", "Ru", "Ru", "Ru", "Ru", "Ru", "Ru", "Ru", "Ru", "Ru", "Ru", "Ru", "Ru", "Ru", "Ru", "Ru", "Ru", "Ru", "Ru", "Ru", "Ru", "Ru", "Ru", "Ru", "Ru", "Ru", "Ru", "Ru", "Ru", "Ru", "Ru", "Ru", "Ru", "Ru"], "positions_angstrom": [[-0.952, -1.35, 5.5], [-6.143, -6.751, 5.5], [-2.568, -0.028, 5.571], [-7.759, -5.429, 5.571], [-6.699, -3.904, 6.56], [-4.439, -9.305, 6.56], [-4.482, -2.929, 6.684], [-9.673, -8.331, 6.684], [-2.055, -4.035, 6.834], [-7.246, -9.437, 6.834], [-3.136, -1.137, 7.316], [-8.327, -6.538, 7.316], [-8.014, -2.336, 7.325], [-5.754, -7.738, 7.325], [-5.839, -1.447, 7.411], [-3.58, -6.848, 7.411], [-2.478, -5.247, 8.508], [-7.669, -10.649, 8.508], [-4.305, -3.868, 8.543], [-9.496, -9.269, 8.543], [-7.99, -3.952, 9.518], [-5.731, -9.353, 9.518], [-6.274, -5.293, 9.622], [-4.014, -10.694, 9.622], [-2.2, -1.435, 10.712], [-7.391, -6.836, 10.712], [-4.384, -2.463, 10.757], [-9.574, -7.865, 10.757], [-6.852, -1.268, 10.879], [-4.593, -6.67, 10.879], [-5.786, -4.162, 11.366], [-3.527, -9.563, 11.366], [-0.855, -2.944, 11.454], [-6.046, -8.346, 11.454], [-3.024, -3.975, 11.466], [-8.215, -9.376, 11.466], [-6.388, -0.121, 12.61], [-4.128, -5.523, 12.61], [-4.65, -1.495, 12.72], [-2.39, -6.896, 12.72], [-0.946, -1.465, 13.614], [-6.149, -6.889, 13.644], [-2.671, -0.091, 13.685], [-7.855, -5.513, 13.697], [-6.736, -3.952, 14.806], [-4.467, -9.354, 14.821], [-4.568, -2.851, 14.852], [-2.343, -8.306, 14.842], [-2.112, -4.093, 14.962], [-7.277, -9.512, 14.998], [-3.148, -1.2, 15.438], [-8.363, -6.576, 15.503], [-8.075, -2.442, 15.527], [-5.824, -7.861, 15.566], [-5.971, -1.358, 15.513], [-3.693, -6.787, 15.574], [-2.492, -5.26, 16.68], [-7.768, -10.667, 16.715], [-4.247, -3.596, 16.984], [-9.505, -9.278, 16.839], [-7.994, -4.055, 17.78], [-5.792, -9.461, 17.761], [-6.205, -5.348, 17.76], [-3.996, -10.77, 17.736], [-2.131, -1.602, 18.817], [-7.295, -6.962, 18.766], [-4.252, -2.528, 18.92], [-9.416, -7.804, 18.869], [-6.868, -1.293, 19.008], [-4.585, -6.769, 18.922], [-5.732, -4.196, 19.485], [-3.568, -9.518, 19.429], [-8.175, -3.031, 19.695], [-5.992, -8.465, 19.663], [-2.923, -4.085, 19.586], [-8.21, -9.415, 19.589], [-6.7, 0.103, 20.747], [-4.054, -5.561, 20.626], [-4.363, -2.202, 21.729], [-2.223, -6.844, 20.86], [-11.138, -11.033, 23.083], [-13.213, -12.68, 23.04], [-9.329, -6.846, 22.92], [-11.521, -8.534, 23.087], [-13.649, -10.121, 23.098], [-15.761, -11.795, 22.993], [-7.677, -2.713, 23.064], [-9.736, -4.362, 23.11], [-12.076, -6.068, 23.162], [-14.174, -7.69, 23.103], [-8.9, -9.331, 23.146], [-12.466, -3.569, 23.056], [-7.159, -5.18, 23.101], [-10.441, -9.614, 25.189], [-12.604, -11.274, 25.188], [-8.706, -5.461, 25.164], [-10.836, -7.112, 25.16], [-13.02, -8.762, 25.188], [-15.204, -10.434, 25.177], [-9.907, -12.09, 25.149], [-9.168, -2.945, 25.176], [-11.356, -4.613, 25.176], [-13.562, -6.282, 25.209], [-8.269, -7.934, 25.176], [-14.77, -12.934, 25.192], [-6.544, -3.779, 25.177], [-11.011, -11.002, 27.345], [-13.181, -12.664, 27.345], [-9.31, -6.847, 27.345], [-11.48, -8.51, 27.345], [-13.651, -10.172, 27.345], [-15.821, -11.834, 27.345], [-7.609, -2.692, 27.345], [-9.78, -4.354, 27.345], [-11.95, -6.016, 27.345], [-14.12, -7.678, 27.345], [-8.84, -9.34, 27.345], [-12.42, -3.523, 27.345], [-7.14, -5.185, 27.345], [-10.444, -9.618, 29.473], [-12.614, -11.28, 29.473], [-8.743, -5.462, 29.473], [-10.914, -7.124, 29.473], [-13.084, -8.786, 29.473], [-15.254, -10.448, 29.473], [-9.974, -12.11, 29.473], [-9.213, -2.969, 29.473], [-11.383, -4.631, 29.473], [-13.554, -6.293, 29.473], [-8.274, -7.956, 29.473], [-14.784, -12.942, 29.473], [-6.573, -3.8, 29.473]]}, "structure_relaxed_by_DFT": {"cell_angstrom": [[-7.45, 0.0, 0.0], [-2.931, -10.803, 0.0], [0.0, 0.0, 34.973]], "elements": ["O", "O", "Bi", "Bi", "O", "O", "Bi", "Bi", "O", "O", "O", "O", "Bi", "Bi", "O", "O", "Bi", "Bi", "O", "O", "O", "O", "Bi", "Bi", "O", "O", "Bi", "Bi", "O", "O", "O", "O", "Bi", "Bi", "O", "O", "Bi", "Bi", "O", "O", "O", "O", "Bi", "Bi", "O", "O", "Bi", "Bi", "O", "O", "O", "O", "Bi", "Bi", "O", "O", "Bi", "Bi", "O", "O", "O", "O", "Bi", "Bi", "O", "O", "Bi", "Bi", "O", "O", "O", "O", "Bi", "Bi", "O", "O", "Bi", "Bi", "O", "O", "Ru", "Ru", "Ru", "Ru", "Ru", "Ru", "Ru", "Ru", "Ru", "Ru", "Ru", "Ru", "Ru", "Ru", "Ru", "Ru", "Ru", "Ru", "Ru", "Ru", "Ru", "Ru", "Ru", "Ru", "Ru", "Ru", "Ru", "Ru", "Ru", "Ru", "Ru", "Ru", "Ru", "Ru", "Ru", "Ru", "Ru", "Ru", "Ru", "Ru", "Ru", "Ru", "Ru", "Ru", "Ru", "Ru", "Ru", "Ru", "Ru", "Ru", "Ru", "Ru"], "positions_angstrom": [[-0.952, -1.35, 5.5], [-6.143, -6.751, 5.5], [-2.568, -0.028, 5.571], [-7.759, -5.429, 5.571], [-6.699, -3.904, 6.56], [-4.439, -9.305, 6.56], [-4.482, -2.929, 6.684], [-9.673, -8.331, 6.684], [-2.055, -4.035, 6.834], [-7.246, -9.437, 6.834], [-3.136, -1.137, 7.316], [-8.327, -6.538, 7.316], [-8.014, -2.336, 7.325], [-5.754, -7.738, 7.325], [-5.839, -1.447, 7.411], [-3.58, -6.848, 7.411], [-2.478, -5.247, 8.508], [-7.669, -10.649, 8.508], [-4.305, -3.868, 8.543], [-9.496, -9.269, 8.543], [-7.99, -3.952, 9.518], [-5.731, -9.353, 9.518], [-6.274, -5.293, 9.622], [-4.014, -10.694, 9.622], [-2.2, -1.435, 10.712], [-7.391, -6.836, 10.712], [-4.384, -2.463, 10.757], [-9.574, -7.865, 10.757], [-6.852, -1.268, 10.879], [-4.593, -6.67, 10.879], [-5.786, -4.162, 11.366], [-3.527, -9.563, 11.366], [-0.855, -2.944, 11.454], [-6.046, -8.346, 11.454], [-3.024, -3.975, 11.466], [-8.215, -9.376, 11.466], [-6.388, -0.121, 12.61], [-4.128, -5.523, 12.61], [-4.65, -1.495, 12.72], [-2.39, -6.896, 12.72], [-0.938, -1.486, 13.596], [-6.142, -6.913, 13.629], [-2.663, -0.093, 13.697], [-7.838, -5.515, 13.716], [-6.725, -3.976, 14.83], [-4.458, -9.365, 14.824], [-4.544, -2.858, 14.875], [-2.325, -8.292, 14.836], [-2.089, -4.11, 14.949], [-7.255, -9.544, 14.983], [-3.115, -1.217, 15.432], [-8.342, -6.59, 15.493], [-8.066, -2.451, 15.528], [-5.819, -7.88, 15.571], [-5.948, -1.37, 15.493], [-3.675, -6.786, 15.559], [-2.508, -5.218, 16.708], [-7.772, -10.664, 16.734], [-4.197, -3.586, 16.974], [-9.475, -9.275, 16.796], [-8.007, -4.013, 17.728], [-5.806, -9.458, 17.692], [-6.222, -5.322, 17.72], [-4.018, -10.767, 17.729], [-2.14, -1.561, 18.845], [-7.313, -6.903, 18.744], [-4.253, -2.506, 18.992], [-9.434, -7.802, 18.819], [-6.869, -1.266, 19.02], [-4.608, -6.736, 18.856], [-5.745, -4.193, 19.456], [-3.583, -9.484, 19.374], [-8.164, -3.011, 19.685], [-6.034, -8.443, 19.614], [-2.931, -4.1, 19.555], [-8.207, -9.41, 19.466], [-6.703, 0.14, 20.734], [-4.066, -5.581, 20.578], [-4.34, -2.254, 21.565], [-2.274, -6.89, 20.807], [-11.111, -11.047, 23.023], [-13.23, -12.693, 22.966], [-9.342, -6.87, 22.888], [-11.495, -8.534, 23.044], [-13.629, -10.142, 23.045], [-15.757, -11.835, 22.893], [-7.71, -2.727, 23.018], [-9.74, -4.371, 23.056], [-12.082, -6.056, 23.092], [-14.183, -7.703, 23.037], [-8.902, -9.363, 23.084], [-12.46, -3.546, 23.005], [-7.135, -5.182, 23.025], [-10.442, -9.619, 25.125], [-12.584, -11.29, 25.103], [-8.696, -5.482, 25.081], [-10.858, -7.116, 25.09], [-13.044, -8.778, 25.092], [-15.213, -10.458, 25.092], [-9.913, -12.106, 25.098], [-9.189, -2.964, 25.088], [-11.37, -4.619, 25.098], [-13.574, -6.304, 25.128], [-8.252, -7.953, 25.09], [-14.769, -12.939, 25.128], [-6.552, -3.801, 25.089], [-11.027, -11.016, 27.234], [-13.198, -12.678, 27.234], [-9.327, -6.861, 27.234], [-11.497, -8.523, 27.234], [-13.667, -10.185, 27.234], [-15.838, -11.847, 27.234], [-7.626, -2.706, 27.234], [-9.796, -4.368, 27.234], [-11.967, -6.03, 27.234], [-14.137, -7.692, 27.234], [-8.857, -9.354, 27.234], [-12.436, -3.537, 27.234], [-7.156, -5.199, 27.234], [-10.46, -9.631, 29.362], [-12.631, -11.293, 29.362], [-8.76, -5.476, 29.362], [-10.93, -7.138, 29.362], [-13.1, -8.8, 29.362], [-15.271, -10.462, 29.362], [-9.991, -12.124, 29.362], [-9.23, -2.983, 29.362], [-11.4, -4.645, 29.362], [-13.57, -6.307, 29.362], [-8.29, -7.969, 29.362], [-14.801, -12.955, 29.362], [-6.59, -3.814, 29.362]]}, "notes_on_the_results": {"warnings": ["The ceramic's top, from which the height is taken, is at its highest O, and 0.80 Å above the bare face's. Of the atoms in its outer 1 Å, 1 of 2 O has risen by 0.80 Å and 1 of 2 Bi has sunk by 0.12 Å. The rest have kept their heights within 0.1 Å.", "The ceramic itself would cleave for less than the work of adhesion, at 0.96 J/m²."]}, "run_times": ["search of a film's placings with PET-MAD (132 atoms): 117 s on 16 vCPUs (AMD EPYC).", "r²SCAN+rVV10 relaxation of a slab, 5 runs (52 to 132 atoms): 71 to 1,086 s each on 16 vCPUs (AMD EPYC, Intel Xeon).", "r²SCAN+rVV10 levels of a slab (132 atoms): 134 s on 16 vCPUs (AMD EPYC)."]}